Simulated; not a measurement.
{"formula": "Rb2Na2IrO4", "space_group": "P2_1/c", "property": "magnetic ground state among collinear orders", "method": {"name": "r²SCAN", "program": "dft", "known_error": "On insulators without a U in our tests, it told rightly whether a magnet has a net moment or is an antiferromagnet in 124 of 135, missed measured ordered moments by 0.4 μB on average, and gave an order to 9 of 22 that really have none. Its competing phases and elements may have used one too. Put on one zero, their energies agreed within 0.13 meV per atom in nine of ten, but about one magnetic run in fifty ended in another state."}, "notes": ["The moments are spins alone, and a site's is that within a sphere whose radius is about 0.4 of its atom's shortest bond. That holds only a third to three quarters of a 4d or 5d ion's spin.", "A label such as O1 counts that element's sites, in the structure's order.", "The values with spin–orbit coupling rest on a further run, with no atom moved and the spins started along c. All the others leave it out.", "With spin–orbit coupling a gap in r²SCAN is usually too narrow, so it needn't be nearer the real one than the gap without.", "The magnetic orders were compared without spin–orbit coupling, which is strong on Ir, and can change which is lowest."], "caution": "Some of these results are doubtful; see the notes after them.", "values": {"magnetic_order": "antiferromagnetic", "kind_of_order_is_decided_in_this_method": true, "net_moment_μB_per_formula_unit": 0.0, "site_moments_μB": {"Ir": [1.18, -1.18], "O1": [0.29, -0.29], "O2": [0.27, -0.27], "O3": [0.28, -0.28], "O4": [0.24, -0.24]}, "with_spin_orbit": {"sizes_of_spin_moments_μB": {"Ir": 1.13, "O": 0.26}}, "without_it_on_the_same_k_points": {"sizes_of_spin_moments_μB": {"Ir": 1.18, "O": 0.27}}, "list_of_orders": [{"order": "the ground state's order (spins opposed in all of the Ir–Ir pairs at 5.49 Å, 1/3 at 5.53 Å and all at 6.28 Å)", "energy_meV_per_magnetic_atom": -9.9}, {"order": "spins opposed in all of the Ir–Ir pairs at 5.49 Å, 1/3 at 5.53 Å and none at 6.28 Å", "energy_meV_per_magnetic_atom": -8.8}, {"order": "spins opposed in half of the Ir–Ir pairs at 5.49 Å, 2/3 at 5.53 Å and all at 6.28 Å", "energy_meV_per_magnetic_atom": -5.7}, {"order": "spins opposed in none of the Ir–Ir pairs at 5.49 Å, all at 5.53 Å and all at 6.28 Å", "energy_meV_per_magnetic_atom": -5.5}, {"order": "parallel spins", "energy_meV_per_magnetic_atom": 0}]}, "structure": {"cell": {"a": 6.276, "b": 10.962, "c": 9.789, "beta": 115.68}, "sites": [["Rb", "4e", 0.1472, 0.1325, 0.2723], ["Rb", "4e", 0.1763, 0.6328, 0.0057], ["Na", "4e", 0.0642, 0.1095, 0.9113], ["Na", "4e", 0.4417, 0.6115, 0.4096], ["Ir", "4e", 0.4913, 0.1332, 0.7375], ["O", "4e", 0.2317, 0.0479, 0.746], ["O", "4e", 0.2465, 0.7214, 0.7631], ["O", "4e", 0.2832, 0.2284, 0.5689], ["O", "4e", 0.2915, 0.5445, 0.5869]], "relaxed_in": "r²SCAN", "starting_structure": "a calculated one from the Materials Project"}, "ground_state": {"method": "r²SCAN", "program": "dft", "energy_above_hull_meV_per_atom": 0}, "notes_on_the_results": {"notes": ["By their coarse meshes of k-points, the list's energies can be several meV off.", "Spins are opposed in all of the Ir–Ir pairs at 5.49 Å and in 1/3 at 5.53 Å. The spins form (120) layers 1.8 to 2.1 Å apart, two up and two down.", "This is the lowest state found from 14 collinear starts. The list's distances and energies, per Ir, are from rougher runs with fewer k-points, on the structure relaxed from parallel spins. With the full k-points, and relaxed only where that promised a gain, this state lies 9.9 meV per Ir below parallel spins. Relaxing this order promised next to no gain, so its structure is the one to which the parallel start relaxed. The list leaves out further states, from −5.1 up.", "The ground state's band edges weren't searched for again with spin–orbit coupling, so its gap with that may be too wide.", "Without a U, the gap in r²SCAN of a compound with moments on an open d shell can be several times too narrow."]}}